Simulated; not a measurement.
{"formula": "InBi", "space_group": "P4/nmm", "property": "lattice thermal conductivity", "of": {"temperature_K": 300}, "method": {"name": "the phonons' Boltzmann equation with three-phonon, four-phonon and isotope scattering but none by electrons, and wave-like tunnelling between branches, on forces from r²SCAN+rVV10", "program": "The DFT code, phono3py 4.13 and FourPhonon 1.3, with our own scripts for the force constants", "known_error": "In our test on six metals, against the lattice's part in published calculations that have the electrons' scattering, three came within 15% and three were about 2 to 4 times too high, and four carbides and nitrides that we checked for their high values were 4 to 9 times too high."}, "notes": ["The conductivity is a mean over directions, for the perfect lattice as it is at 0 K, whether or not that survives to this temperature.", "The force constants were fitted to the forces in 96 randomly displaced supercells, without the long-range forces of Born charges, which need a gap.", "Across weak bonds the value is the least sure: in three layered crystals, other random supercells moved it by 11 to 24%, and the ratio of the best direction to the worst by up to 37%.", "The strongest bonds set the cubic forces' share, which says little of a loosely held atom.", "The carriers' medians are weighted by the heat that each mode carries, and that of the free path needn't be the product of the other two. These medians follow whichever modes still carry the heat, so more scattering can raise them.", "Branches are counted from the lowest at each wavevector.", "The phonons' mesh has 3,375 wavevectors, and a listed mode's share of the heat is that of all its equivalent wavevectors together. The modes nearest Γ also stand for the longer waves that the mesh misses, so their shares, and those of the lowest frequencies, depend on the mesh. The four-phonon rates are sampled at random, so the lifetime and share of a mode that is scattered mostly that way can be far off.", "Tunnelling between branches is in the conductivity, and is left out of the shares of the heat and of the medians. Tunnelling isn't calculated again for any figure in grains, with one isotope or without four-phonon scattering.", "The grains' walls are taken to scatter every phonon.", "The heat capacity and the diffusivity too are the vibrations' alone.", "The supercells' electrons are smeared by 0.2 eV, which weakens any anomaly that comes from the Fermi surface.", "Wavevectors q are in the reciprocal axes of the conventional cell.", "The vibrations are calculated without spin–orbit coupling, which can shift them with such heavy atoms.", "The remaining notes are on the crystal's structure and ground state.", "A real form can lie above another if it is made at high pressure or temperature. DFT can also misrank two forms, as r²SCAN puts rutile above anatase, and hcp Co above bcc."], "caution": "Some of these results are doubtful; see the notes after them.", "structure": {"origin_choice": 2, "cell": {"a": 4.863, "c": 5.157}, "sites": [["In", "2a", 0.75, 0.25, 0], ["Bi", "2c", 0.25, 0.25, 0.3667]], "relaxed_in": "r²SCAN+rVV10", "starting_structure": "a measured one from the Crystallography Open Database"}, "values": {"conductivity_W_per_m_K": 1.5, "conductivity_by_axis_W_per_m_K": {"a": 1.8, "b": 1.8, "c": 1.0}, "isotopically_pure_conductivity_W_per_m_K": 1.5, "conductivity_in_100_nm_grains_W_per_m_K": 1.2, "lattice_thermal_diffusivity_mm2_per_s": 1.1, "isochoric_heat_capacity_MJ_per_m3_K": 1.34, "heat_carriers": {"median_free_path_nm": 15, "median_speed_km_per_s": 1.1, "median_lifetime_ps": 13, "percent_of_heat_capacity_that_carries_half_the_heat": 2.5}, "frequency_below_which_heat_is_carried_cm-1": {"50%": 26, "90%": 88}, "percent_of_heat_by_frequency_cm-1": {"0 to 20": 34, "20 to 40": 35, "40 to 60": 13, "60 to 80": 5, "80 to 100": 7, "100 to 120": 5, "over 120": 1}, "percent_of_heat_by_branch": {"1": 29, "2": 17, "3": 27, "4": 6, "5": 4, "6": 2, "7 to 12": 15}, "modes_that_carry_the_most_heat": [{"branch": 3, "at": "q = (1/15, 0, 0)", "equivalent_wavevectors": 4, "frequency_cm-1": 12, "speed_km_per_s": 2.5, "lifetime_ps": 140, "percent_of_heat": 4.5}, {"branch": 1, "at": "q = (1/15, 0, 1/15)", "equivalent_wavevectors": 8, "frequency_cm-1": 6, "speed_km_per_s": 1.1, "lifetime_ps": 270, "percent_of_heat": 2.5}, {"branch": 3, "at": "q = (1/15, 0, 1/15)", "equivalent_wavevectors": 8, "frequency_cm-1": 16, "speed_km_per_s": 2.5, "lifetime_ps": 36, "percent_of_heat": 2.0}, {"branch": 3, "at": "q = (0, 0, 1/15)", "equivalent_wavevectors": 2, "frequency_cm-1": 9, "speed_km_per_s": 1.9, "lifetime_ps": 200, "percent_of_heat": 1.8}, {"branch": 1, "at": "q = (1/15, 1/15, 0)", "equivalent_wavevectors": 4, "frequency_cm-1": 7, "speed_km_per_s": 1.0, "lifetime_ps": 290, "percent_of_heat": 1.4}, {"branch": 3, "at": "q = (1/15, 1/15, 0)", "equivalent_wavevectors": 4, "frequency_cm-1": 17, "speed_km_per_s": 2.6, "lifetime_ps": 45, "percent_of_heat": 1.3}, {"branch": 3, "at": "q = (2/15, 1/15, 1/15)", "equivalent_wavevectors": 16, "frequency_cm-1": 29, "speed_km_per_s": 2.3, "lifetime_ps": 19, "percent_of_heat": 1.3}, {"branch": 3, "at": "q = (1/15, 1/15, 1/15)", "equivalent_wavevectors": 8, "frequency_cm-1": 21, "speed_km_per_s": 2.5, "lifetime_ps": 24, "percent_of_heat": 1.2}], "heat_capacity_weighted_anharmonic_linewidth_percent_of_frequency": 3.2, "cubic_forces_at_classical_thermal_displacements_percent_of_harmonic": 28, "four_phonon_percent_of_heat_carrying_phonons_scattering": 16, "tunnelling_percent_of_conductivity": 3}, "measured": ["Measured: thermal conductivity 0.011 W/(cm K).", "Measured: thermal conductivity 0.011 W/(cm K), or 1.1 W/(m K)."], "ground_state": {"method": "r²SCAN+rVV10", "program": "dft", "energy_above_hull_meV_per_atom": 12, "magnetic_order": "none"}, "notes_on_the_results": {"notes": ["In r²SCAN+rVV10 the crystal has no gap, or one of under 0.1 eV. Heat that electrons carry, which is most of a good metal's, is left out, and so is their scattering of phonons. In our test, InAs, InSb and black phosphorus, whose calculated gaps are under 0.1 eV, came within 13% of their measured conductivities. Cu, TiC and θ-TaN came within 15% of the lattice's part in published calculations that have that scattering, but W was 4 times as high. Al was about 2 to 3.5 times as high as published even without it.", "The conductivity would be 21% higher without four-phonon scattering, and 2% lower in the relaxation-time approximation.", "Our own correction for the longest sound waves, which phono3py's mesh samples poorly, gives 8% of the conductivity.", "A separate calculation of its harmonic spectrum, by frozen waves, found no imaginary mode at its own wavevectors.", "The remaining notes are on the crystal's structure and ground state.", "Its cell's c ends 8% longer than in the measured structure from which it began, which is beyond the usual error.", "The crystal lies 12 meV per atom above another structure of this formula, one from the Materials Project in space group F-43m.", "Spin–orbit coupling takes the ground state's density of states at the Fermi level from 0.23 to 0.16 per eV per atom."]}, "run_times": {"this_property": ["Drawing of randomly displaced supercells: 1 s on 4 vCPUs (AMD EPYC).", "r²SCAN+rVV10 single point, 100 runs: from 13 s (16 atoms, 80 k-points) to 2.1 min (28 atoms, 63 k-points) on 16 vCPUs, summing to 91 min.", "phono3py and FourPhonon, phonon Boltzmann transport with three-phonon scattering and randomly sampled four-phonon processes, after a fit of force constants to given forces (4 atoms, 3,375 three-phonon q-points): 3.9 min on 16 vCPUs (AMD EPYC).", "Together these used 25 vCPU-hours."]}}